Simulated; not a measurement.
{"formula": "BaAuIn2Si", "space_group": "I4mm", "property": "electric field gradients and quadrupole couplings", "method": {"name": "r²SCAN", "program": "dft", "known_error": "These runs use's own PAW data, which differ from the ground state's."}, "notes": ["The gradients are for atoms at rest. Vzz is the tensor's principal value of largest size. A coupling is the size of eQVzz/h, for the isotope's tabulated quadrupole moment Q (Stone, IAEA, INDC(NDS)-0833, 2021).", "Spin–orbit coupling is left out, which can move the gradients at and beside Au and In. In our tests it moved some heavy elements' by next to nothing, and Bi's in Bi₂Se₃ by over half."], "caution": "Some of these results are doubtful; see the notes after them.", "values": {"sites": {"Ba": {"Vzz_1e21_V_per_m2": 7.5, "asymmetry": 0.0, "isotope": "137Ba", "quadrupole_coupling_size_MHz": 42.8, "highest_NQR_line_MHz": 21.4}, "Au": {"Vzz_1e21_V_per_m2": -15.5, "asymmetry": 0.0, "Vzz_axis": "along c (towards a neighbouring Si)", "isotope": "197Au", "quadrupole_coupling_size_MHz": 205, "highest_NQR_line_MHz": 103}, "In": {"Vzz_1e21_V_per_m2": -8.76, "asymmetry": 0.92, "isotope": "115In", "quadrupole_coupling_size_MHz": 163, "highest_NQR_line_MHz": 25.3}, "Si": {"Vzz_1e21_V_per_m2": -1.43, "asymmetry": 0.0}}}, "structure": {"cell": {"a": 4.675, "c": 11.548}, "sites": [["Ba", "2a", 0, 0, 0], ["Au", "2a", 0, 0, 0.3857], ["In", "4b", 0, 0.5, 0.2462], ["Si", "2a", 0, 0, 0.599]], "relaxed_in": "r²SCAN", "starting_structure": "a guess, made by putting other elements into another crystal's structure, and relaxing or resizing it with learned potentials"}, "ground_state": {"method": "r²SCAN", "program": "dft", "energy_above_hull_meV_per_atom": 20, "magnetic_order": "none"}, "notes_on_the_results": {"notes": ["By Löwdin's projections in the DFT code, Au's d orbitals hold 9.60 electrons, and dxy + dx²−y² − (dxz + dyz)/2 − dz² is +0.04, with z along the axis of Vzz. These counts move charge from anions to cations, so they compare only between sites with like neighbours, and to about 0.03 electron. A positive imbalance makes Vzz more positive, but uneven p orbitals, which aren't counted, often outweigh it.", "The gradient at Au is less sure than the known error says. Those of linear gold(I) were 11 to 38% too small, and those of square-planar gold(III) up to 1.9 mm/s off, most of all where the measured one is near zero.", "At Ba, In and Si, a coarser mesh of k-points may change the gradient by up to a quarter, or by 0.04 × 10²¹ V/m² where it is small.", "Where the asymmetry is near 1, Vzz's sign and axis say little."]}, "run_times": {"this_property": ["r²SCAN single point with electric field gradients (5 atoms, 3,087 k-points): 69 s on 4 vCPUs (Intel Xeon).", "r²SCAN single point with electric field gradients on a coarser k-mesh as a check (5 atoms, 1,600 k-points): 26 s on 4 vCPUs (Intel Xeon).", "r²SCAN single point (5 atoms, 864 k-points): 24 s on 4 vCPUs (AMD EPYC).", "Together these used 7.9 vCPU-minutes."]}}